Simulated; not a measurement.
{"formula": "C2H6O6P2Pu", "space_group": "P2_1/c", "property": "refractive index and optical absorption", "method": {"name": "r²SCAN+rVV10 by independent particles, moved to HSE06's gap, without excitons, local fields, phonons or spin–orbit coupling", "program": "dft", "known_error": "We have no test on magnets, and in our tests on 54 other crystals with direct gaps over 1.2 eV, it missed the refractive index measured below the gap by 3% on average."}, "notes": ["Spin–orbit coupling, which is left out, splits a partly filled f shell, and may change the gap and this spectrum markedly.", "The onsets share the error of HSE06's gap. We have no test on such magnets, and in our tests on four magnetic dioxides of actinides HSE06 missed the measured gap by 0.3 eV on average.", "Coordinates of k are in the reciprocal axes of the conventional cell.", "The remaining notes are on the crystal's structure and ground state.", "A partly filled 5f shell has several states in r²SCAN, and a calculation can end in one that is up to 0.1 eV per atom above the lowest, with another gap and another ranking of the magnetic orders.", "r²SCAN puts the filled 5f levels of plutonium too high and the empty ones too low, so the real gap may be much wider than r²SCAN's.", "r²SCAN+rVV10 can choose the wrong magnetic order, or give one to a crystal that really has none."], "caution": "Some of these results are doubtful; see the notes after them.", "structure": {"cell": {"a": 7.982, "b": 10.552, "c": 9.356, "beta": 93.16}, "sites": [["Pu", "4e", 0.0887, 0.0994, 0.2712], ["H", "4e", 0.3467, 0.682, 0.9437], ["H", "4e", 0.3629, 0.0436, 0.8436], ["H", "4e", 0.367, 0.5741, 0.2083], ["H", "4e", 0.4498, 0.7583, 0.6029], ["H", "4e", 0.4452, 0.6668, 0.4449], ["H", "4e", 0.4897, 0.5547, 0.7914], ["C", "4e", 0.3734, 0.7327, 0.5071], ["C", "4e", 0.3832, 0.0265, 0.7308], ["P", "4e", 0.1795, 0.6628, 0.5522], ["P", "4e", 0.2323, 0.1155, 0.6258], ["O", "4e", 0.0562, 0.0647, 0.6523], ["O", "4e", 0.0737, 0.7344, 0.1195], ["O", "4e", 0.0923, 0.612, 0.414], ["O", "4e", 0.2208, 0.5539, 0.6571], ["O", "4e", 0.2487, 0.2545, 0.6742], ["O", "4e", 0.2669, 0.1015, 0.4667]], "relaxed_in": "r²SCAN+rVV10", "starting_structure": "a measured one from the Crystallography Open Database"}, "values": {"refractive_index_at_long_wavelengths": 1.67, "electronic_permittivity": 2.78, "refractive_index_at_589_nm": 1.69, "refractive_index_at_589_nm_by_polarisation": {"along a": 1.66, "perpendicular to the ab plane": 1.71, "along b": 1.71}, "birefringence_at_long_wavelengths": 0.04, "birefringence_at_589_nm": 0.048, "abbe_number": 33, "onset_of_direct_absorption_at_1_per_μm_eV": 3.28, "onset_above_band_gap_eV": 0.07, "onset_of_direct_absorption_at_10_per_μm_eV": 5.37, "direct_absorption_at_589_nm_per_μm": 0, "efficiency_of_an_ideal_solar_cell_0.5_μm_thick_by_direct_absorption_percent": 2.0}, "ground_state": {"method": "r²SCAN+rVV10", "program": "dft", "energy_above_hull_meV_per_atom": 35, "magnetic_order": "ferromagnetic", "kind_of_order_is_decided_in_this_method": false}, "notes_on_the_results": {"notes": ["Every transition is moved up by 1.83 eV, which makes the least direct gap 3.22 eV, as in HSE06. That is also its band gap, to within 0.02 eV.", "The transition across r²SCAN+rVV10's least direct gap, at a point near k = (0.25, 0, −0.11), is forbidden or nearly so: its Kane energy 2|p|²/m is under 0.01 eV. No transition at that point up to 3.0 eV higher has a mean Kane energy of 1 eV.", "Some polarisation reaches 1 per μm at 3.26 eV, and at 4.03 eV all of them do, a spread of 0.77 eV. The first polarisation lies at 28° from c and the last nearly perpendicular to the bc plane, 57° apart. In between, the strongest absorption falls back to 1.7 per μm, at 3.43 eV.", "Up to 10 eV, the mean ε₂, smoothed by 0.1 eV, has peaks of 0.22 at 4.0 eV, 0.92 at 5.6 eV, 1.1 at 6.8 eV and 1.4 at 8.6 eV.", "The shift exceeds the gap that it corrects, so the strength of the absorption near the edge is uncertain. Where that absorption is strong, the index is uncertain too, even at long wavelengths. In a magnet one shift for all transitions is crude, and those within an ion's own shell, which colour many such crystals, are missing. Local fields would lower the index and the absorption most for light polarised perpendicular to its layers. In our tests on four layered semiconductors, that index less the one within the layers was 0.2 to 0.6 too high, so a large birefringence may be half the real one, and a small one many times too small or of the wrong sign. With Pu, spin–orbit coupling could lower the edge by anything from almost nothing to about 1.2 eV, and no value from this spectrum is corrected for that. If p, d or f levels of Pu form a band edge, spin–orbit coupling mixes them, which can brighten a weak or forbidden transition, though not one that parity forbids, and can shrink the spread between polarisations. r²SCAN+rVV10 misplaces the f levels of Pu, so the transitions from or to them are unreliable.", "The remaining notes are on the crystal's structure and ground state.", "The ground state's moments on plutonium are the spins alone, without the orbital moments that spin–orbit coupling brings. The real moments on plutonium, and their order, may be quite different, or they may vanish.", "The magnetic order is undecided, since the lowest states are too close to rank with confidence."]}, "run_times": {"this_property": ["HSE06 single point with band energies, 2 runs (68 atoms, 12 k-points, bands at 7 k-points, spin-polarised): 27 to 29 min each on 32 vCPUs (AMD EPYC).", "PBEsol+U single point, 2 runs (68 atoms, 4 k-points, spin-polarised): 45 to 65 s each on 4 vCPUs (AMD EPYC).", "PBEsol+U search for the lowest filling of the orbitals (68 atoms, 4 k-points, spin-polarised, light settings): 4.1 min on 4 vCPUs (AMD EPYC).", "r²SCAN+rVV10 single point with independent-particle optics, 2 runs (68 atoms, 48 k-points, spin-polarised): 6.5 min (1 k-point for the optics, 131 empty bands) and 62 min (227 empty bands, k·p interpolation between the k-points) on 16 vCPUs (AMD EPYC).", "Together these used 48 vCPU-hours."]}}